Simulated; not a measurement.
{"formula": "HfRh4Al3", "space_group": "R-3m", "property": "optical response and colour of a metal", "method": {"name": "r²SCAN", "program": "dft", "known_error": "In our tests on 21 metals, its reflectance near 633 nm missed the measured one by 4 percentage points in the median, but by 19 to 28 in copper, TiN and AuAl₂, and in an earlier test by 38 in VN."}, "notes": ["The spectrum is that of independent particles, without local fields or spin–orbit coupling. The free electrons' damping isn't calculated, but taken as 0.1 eV. The transitions between bands are smeared by 0.1 eV, and their lifetimes, which would smooth peaks and dips, are left out.", "A reflectance is a flat surface's at normal incidence, and the colour is that of its mirror reflection in daylight. They and ε are means over polarisations. The film is free-standing and has that mean ε, and the sunlight is AM1.5G. The sphere is far smaller than the wavelength, and a value for a range is a mean over photon energy. The dip is the lowest clear local minimum from 390 to 750 nm, and its place is only rough.", "The lowest plasmon is taken as the first energy at which ε₁ rises through zero with an ε₂ under 2, or under 5 if that zero is sharp. The strongest peak of energy loss can lie far higher. Over 8 eV ε₁ often grazes zero, so the plasmon can be many eV wide, and another zero could have counted. Its energy hasn't been tested against measurement."], "values": {"unscreened_plasma_energy_of_free_electrons_eV": 3.92, "least_unscreened_plasma_energy_over_polarisations_eV": 3.31, "polarisation_of_plasmon_and_onset": "across c", "lowest_plasmon_eV": 19.19, "interband_onset_eV": null, "reflectance_percent": {"450 nm": 39, "550 nm": 46, "633 nm": 46, "650 nm": 46}, "permittivity_at_633_nm": {"ε1": 5.7, "ε2": 16}, "dip_in_reflectance": {"wavelength_nm": 420, "reflectance_percent": 38}, "interband_ε2": {"0.5 eV": 35, "0.75 eV": 24, "1 eV": 18, "1.25 eV": 17, "1.5 eV": 16, "2 eV": 16, "3 eV": 11, "5 eV": 9.3}, "colour_CIELAB": {"L*": 73, "a*": -2, "b*": 7, "C*": 8}, "sunlight_absorbed_by_an_opaque_piece_percent": 51, "daylight_through_a_10_nm_film_percent": 29, "width_of_hyperbolic_range_eV": 0.0, "absorption_of_a_small_sphere_in_water_um2_per_um3": {"400 to 700 nm": 15, "700 to 1350 nm": 7.0}, "mean_interband_ε2_from_800_to_2500_nm": 21}, "structure": {"cell": {"a": 4.319, "c": 21.245}, "sites": [["Hf", "3a", 0, 0, 0], ["Rh", "6c", 0, 0, 0.1271], ["Rh", "6c", 0, 0, 0.3798], ["Al", "3b", 0, 0, 0.5], ["Al", "6c", 0, 0, 0.2475]], "relaxed_in": "r²SCAN", "starting_structure": "a calculated one from the Alexandria database"}, "ground_state": {"method": "r²SCAN", "program": "dft", "energy_above_hull_meV_per_atom": 35, "magnetic_order": "none"}, "notes_on_the_results": {"notes": ["The free electrons' plasma energy is 3.92 eV (4.2 across c and 3.3 along c). The plasmon is given for light polarised across c, where the crystal conducts best. That polarisation's ε₁ first rises through zero at 1.22 eV, but with an ε₂ of 17 that is too damped to count as a plasmon. The lowest zero that is sharp, or has little loss, is the plasmon at 19.19 eV.", "Up to 8 eV, the mean ε₂ of the transitions between bands has a local peak of 13 at 5.5 eV. For light polarised across c, the ε₂ of the transitions between bands is already over 1 at 0.3 eV, the lowest energy that is looked at, so no onset is given. A clear window, in which it stays under 1 just above the plasmon, is looked for only where the plasmon lies under 5 eV.", "The absorption of a small sphere of it in water has no strong, clear peak between 0.5 and 5 eV, but rises to 40 μm² per μm³ by 5 eV. The sphere's plasmon needs ε₁ near −3.5 and a small ε₂.", "From 6.40 eV to 7.15 eV, ε₁ is negative for one polarisation and positive for another, and that is the widest of several such stretches. But to count as hyperbolic it has to be larger in size than ε₂ in both, and no such range is 0.05 eV wide. Within that stretch it comes nearest at 6.64 eV, where ε is 0.44 + 7.1i across c and −0.52 + 8.0i along c."]}, "run_times": {"this_property": ["r²SCAN single point with independent-particle optics (8 atoms, 500 k-points, 113 bands, k·p interpolation between the k-points): 58 s on 4 vCPUs (AMD EPYC)."]}}